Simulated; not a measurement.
{"formula": "ZrTi2NiPd3As4", "space_group": "Pm", "property": "band gap", "method": {"name": "HSE06, without phonons or spin–orbit coupling", "program": "dft", "known_error": "In our tests HSE06 closed several narrow gaps, of up to 0.3 eV, and an optical one of 0.75 eV. A zero can also be false where the real crystal has a lower symmetry."}, "structure": {"cell": {"a": 6.351, "b": 3.83, "c": 7.499, "beta": 90.47}, "sites": [["Zr", "1a", 0, 0, 0], ["Ti", "1b", 0.078, 0.5, 0.3711], ["Ti", "1b", 0.5732, 0.5, 0.5085], ["Ni", "1b", 0.686, 0.5, 0.1339], ["Pd", "1a", 0.3997, 0, 0.2464], ["Pd", "1a", 0.8877, 0, 0.6258], ["Pd", "1b", 0.1706, 0.5, 0.7453], ["As", "1a", 0.3052, 0, 0.5651], ["As", "1a", 0.7904, 0, 0.3088], ["As", "1b", 0.3009, 0.5, 0.0614], ["As", "1b", 0.743, 0.5, 0.8203]], "relaxed_in": "r²SCAN", "starting_structure": "a calculated one from the Open Quantum Materials Database"}, "values": {"band_gap_eV": 0.0}, "ground_state": {"method": "r²SCAN", "program": "dft", "energy_above_hull_meV_per_atom": 31, "band_gap_eV": 0.0, "magnetic_order": "none"}, "notes_on_the_results": {"notes": ["The valence and conduction bands overlap, by at least 0.38 eV."]}, "run_times": {"this_property": ["HSE06 single point with band energies (11 atoms, 105 k-points, bands at 17 k-points): 45 s on 16 vCPUs (AMD EPYC)."]}}